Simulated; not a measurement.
{"property": "how strain changes a point defect's energies", "host": "fluorite-type NiSi2", "formula": "NiSi2", "defect": "P on a site of Si", "symbol": "P_Si", "method": "Plane-wave PAW DFT, in a supercell of 96 sites with 6×6×6 k-points, Methfessel–Paxton smearing of 0.2 eV and the defect's own symmetry, at 0 K and without vibrations, dispersion or spin–orbit coupling. It started on that site and was rattled and relaxed, and no other site was searched. PBEsol relaxed the atoms to 0.005 eV/Å without strain, and to 0.01 at each strain of the series. r²SCAN and RPBE each moved the atoms again, without strain. Each method has its own lattice and elastic constants, and its cutoff's middle is 390 eV in PBEsol, 570 eV in r²SCAN and 390 eV in RPBE. Each relaxed cell was searched for lower electronic states of that symmetry. A strained one starts from the unstrained structure and magnetic order, so another form may come lower under strain. Dipoles come from the stress less the perfect supercell's, averaged over the defect's own symmetry.", "known_error": "On about 4×4×4 k-points the main method (PBEsol, or RPBE in Fe, Co and Ni) missed 63 measured volumes of solutes and vacancies in elemental metals by just over 25% of their mean size on average, with every clear sign right, which narrowly fails a mark that was set beforehand. It was worst in iron and for both vacancies that were checked, whose contractions came out about twice the measured ones. No compound was checked. The series' departures from straight lines depend on the k-mesh, and are unsure.", "definitions": "Strain and stress are positive in tension. The conventional cell's a lies along x and its b in the plane of x and y, and tensors are listed as xx, yy, zz, yz, xz and xy. The elastic dipole is minus the formation energy's slope in the strain, with the atoms' chemical potentials fixed. The relaxation volume is that energy's slope in the pressure, where 1 Å³ is 6.24 meV/GPa. It's the crystal's change of volume at a fixed number of sites. An atom's listed neighbours are only its nearest, and may leave out bonds that are over about a tenth longer. Under biaxial strain the crystal is a film on the named plane with a free face, and under uniaxial stress a bar along the named direction with free sides, both by linear elasticity.", "notes": [], "host_crystal": {"space_group": "Fm-3m", "a_b_c_Å": {"PBEsol": [5.39, 5.39, 5.39], "r²SCAN": [5.386, 5.386, 5.386], "RPBE": [5.479, 5.479, 5.479]}, "volume_per_atom_Å3": {"PBEsol": 13.05, "r²SCAN": 13.02, "RPBE": 13.7}, "bulk_modulus_GPa": {"PBEsol": 160, "r²SCAN": 162, "RPBE": 138}, "elastic_constants_in_PBEsol_GPa": {"C11": 198, "C12": 141, "C44": 81}}, "structure_in_PBEsol": {"point_group_within_0.04_Å": "-43m", "in_words": "One P has 4 Ni at 2.35 Å, and lies on a site of Si, which in the perfect crystal has 4 neighbours at a mean 2.33 Å.", "nearest_atoms_Å": ["P 0.00 0.00 0.00", "Ni -1.35 -1.35 -1.35", "Ni 1.35 1.35 -1.35", "Ni 1.35 -1.35 1.35", "Ni -1.35 1.35 1.35"]}, "Bader_charges_and_volumes_in_PBEsol": "P -0.27 e and 15.5 Å³; the perfect host's Ni -0.98 e and 13.4 Å³; the perfect host's Si +0.49 e and 12.9 Å³", "elastic_dipole_eV": {"PBEsol": [1.1, 1.1, 1.1, 0.0, 0.0, 0.0], "r²SCAN": [1.8, 1.8, 1.8, 0.0, 0.0, 0.0], "RPBE": [1.2, 1.2, 1.2, 0.0, 0.0, 0.0]}, "relaxation_volume_Å3": {"PBEsol": 1.1, "r²SCAN": 1.8, "RPBE": 1.4}, "slopes_of_the_formation_energy": {"meV_per_%_of_biaxial_strain": {"(0 0 1)": {"PBEsol": -6, "r²SCAN": -11, "RPBE": -7}}, "meV_per_%_of_strain_under_uniaxial_stress": {"[1 0 0]": {"PBEsol": -2, "r²SCAN": -3, "RPBE": -2}}}, "agreement_of_the_methods": "Each of the defect's volumes and slopes has 3 methods. Of the 2 that aren't close to zero, they agree on every sign, and their range is a median 40% of the largest size.", "series_in_PBEsol": {"hydrostatic_pressure": {"volume_change_%": [-1.5, 0.0, 1.5], "pressure_GPa": [2.49, 0.0, -2.32], "defect": {"change_in_formation_energy_meV": [17, 0, -16], "mean_distance_from_P_to_its_4_nearest_Ni_Å": [2.333, 2.345, 2.357]}}, "biaxial_strain_on_(0 0 1)": {"strain_%": [-2.0, -1.0, 0.0, 1.0, 2.0], "stress_GPa": [-3.0, -1.44, 0.0, 1.37, 2.76], "volume_change_per_unit_strain": 0.57, "defect": {"change_in_formation_energy_meV": [22, 9, 0, -3, -3], "mean_distance_from_P_to_its_4_nearest_Ni_Å": [2.334, 2.34, 2.345, 2.349, 2.351]}}, "uniaxial_stress_along_[1 0 0]": {"strain_%": [-1.0, 0.0, 1.0], "stress_GPa": [-0.8, 0.0, 0.81], "volume_change_per_unit_strain": 0.17, "defect": {"change_in_formation_energy_meV": [3, 0, -1], "mean_distance_from_P_to_its_4_nearest_Ni_Å": [2.343, 2.345, 2.346]}}}, "run_times": ["PBEsol relaxation, in the DFT code (96 atoms): 20 s on 16 vCPUs (AMD EPYC).", "PBEsol relaxation and search for lower states of the perfect supercell, in the DFT code (96 atoms): 55 s on 16 vCPUs (AMD EPYC).", "PBEsol relaxation and search for lower states, in the DFT code (96 atoms): 108 s on 16 vCPUs (AMD EPYC).", "PBEsol relaxations and searches for lower states under strain of the perfect supercell, in the DFT code, 3 runs (96 atoms): 97 to 246 s each on 16 vCPUs (AMD EPYC).", "PBEsol relaxations and searches for lower states under strain, in the DFT code, 3 runs (96 atoms): 276 to 714 s each on 16 vCPUs (AMD EPYC).", "r²SCAN relaxation and search for lower states of the perfect supercell, in the DFT code (96 atoms): 91 s on 16 vCPUs (AMD EPYC).", "r²SCAN relaxation and search for lower states, in the DFT code (96 atoms): 409 s on 16 vCPUs (AMD EPYC).", "RPBE relaxation and search for lower states of the perfect supercell, in the DFT code (96 atoms): 55 s on 16 vCPUs (AMD EPYC).", "RPBE relaxation and search for lower states, in the DFT code (96 atoms): 125 s on 16 vCPUs (AMD EPYC)."]}